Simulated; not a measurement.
{"formula": "NdTbBr5", "space_group": "P2_1/m", "property": "relaxed structure and formation energy", "method": {"name": "r²SCAN+rVV10", "program": "our DFT code", "known_error": "On compounds with a large volume per atom in our tests, it missed measured formation enthalpies by 0.06 eV per atom and volumes by 1.7% on average. Its competing phases and elements may have used any of our builds. Put on one zero, their energies agreed within 0.13 meV per atom in nine of ten, but about one magnetic run in fifty ended in another state."}, "notes": ["A learned potential took the relaxation's first steps, and DFT finished it. No distortion of lower symmetry was looked for, except any that an order of spins or orbitals brings, so the crystal may be unstable against one.", "The hull is built from a list of measured and predicted phases of these elements, in the same method. Most of those were relaxed by a learned potential and then loosely by DFT, which in a few left the potential's cell as it was.", "A label such as Br1 counts that element's sites, in the structure's order.", "Our list of phases has no other structure of this formula, so none was compared.", "Nd and Tb are calculated as trivalent, with their 4f electrons held in the core, so those moments and levels are left out. Their PAW files are pslibrary's, regenerated with an added f projector that was set by agreement with VASP.", "Its gap is called direct or indirect in the zone of the magnetic cell, which is twice as large as the crystal's primitive cell and folds its bands.", "r²SCAN+rVV10 can choose the wrong magnetic order, or give one to a crystal that really has none."], "structure": {"cell": {"a": 7.786, "b": 4.07, "c": 13.1, "beta": 89.66}, "sites": [["Nd", "2e", 0.0847, 0.25, 0.1608], ["Tb", "2e", 0.58, 0.25, 0.6571], ["Br", "2e", 0.1525, 0.25, 0.9278], ["Br", "2e", 0.3128, 0.25, 0.4886], ["Br", "2e", 0.656, 0.25, 0.2795], ["Br", "2e", 0.6403, 0.25, 0.8767], ["Br", "2e", 0.9513, 0.25, 0.674]], "relaxed_in": "r²SCAN+rVV10", "before_relaxation": {"source": "a calculated one from the Alexandria database", "space_group": "P2_1/m", "cell": {"a": 8.537, "b": 4.063, "c": 13.703, "beta": 94.6}, "sites": [["Nd", "2e", 0.1023, 0.25, 0.1523], ["Tb", "2e", 0.583, 0.25, 0.655], ["Br", "2e", 0.1364, 0.25, 0.9281], ["Br", "2e", 0.3235, 0.25, 0.4823], ["Br", "2e", 0.6291, 0.25, 0.2918], ["Br", "2e", 0.647, 0.25, 0.8703], ["Br", "2e", 0.9301, 0.25, 0.689]]}}, "values": {"formation_energy_eV_per_atom": -2.088, "energy_above_hull_meV_per_atom": 0, "band_gap_eV": 0.56, "gap_is_direct": false, "least_direct_gap_eV": 0.75, "density_g_per_cm3": 5.62, "volume_Å3_per_atom": 29.65, "magnetic_order_without_4f_moments": "antiferromagnetic", "kind_of_order_is_decided_in_this_method": true, "net_moment_without_4f_moments_μB_per_formula_unit": 0.0, "dimensions_of_bonding": 3, "is_polar": false, "nearest_neighbours_Å": {"Tb–Br": 2.86, "Nd–Br": 2.98}, "neighbours": {"Nd": "8 Br (7 at 2.98 to 3.09 and 1 at 3.67 Å)", "Tb": "7 Br at 2.86 to 3.04 Å", "Br1": "3 Nd (2 at 2.99 and 1 at 3.09 Å)", "Br2": "3 Tb (2 at 2.91 and 1 at 3.04 Å)", "Br3": "2 Tb at 2.86 Å (91° apart) and 1 Nd at 3.67 Å", "Br4 and Br5": "1 Tb at 2.90 to 2.92 Å and 2 Nd at 2.98 to 2.99 Å"}, "lowest_mixture_of_other_formulas": [{"formula": "Nd2Br5", "space_group": "P2_1/m", "share_of_atoms": 0.5, "formation_energy_eV_per_atom": -2.107, "structure_is_by_analogy": true}, {"formula": "Tb2Br5", "space_group": "P2_1/m", "share_of_atoms": 0.5, "formation_energy_eV_per_atom": -2.066, "structure_is_by_analogy": true}], "energy_above_that_mixture_meV_per_atom": -1}, "notes_on_the_results": {"notes": ["Its only moments lie outside the 4f shells of Nd and Tb. The real crystal's order would be set by the 4f moments, which are left out.", "Through its 8 Br, Nd shares faces with 2 Nd, edges with 2 Nd and 2 Tb, and corners with 2 Tb. Through its 7 Br, Tb shares edges with 2 Nd and 4 Tb, and corners with 2 Nd.", "The crystal's strongest bonds, judged by their lengths, formed layers before its relaxation, and now form a three-dimensional network. A bond that joins them, Nd–Br, has shortened from 4.61 to 3.67 Å.", "The formation energy is relative to double hcp Nd, hcp Tb (taken without spin, though weak 5d moments would lower that metal by about 20 meV per atom in r²SCAN with 4f frozen) and solid Br₂.", "Holding 4f in the core leaves false steps in formation energy from one lanthanide to the next. The energy above the hull mostly cancels these steps. A frozen 4f shell overstates the lanthanides' contraction. In our r²SCAN tests against measured cells, insulators' volumes were typically 2% too large with Pr or Nd and 1 to 2% too small with Dy to Tm, against 0.5% too large with Y, La or Lu. Nd is really divalent in salts such as its diiodide, but is held trivalent here. This crystal's salt-forming anions can't take three electrons from each Nd, so it may really hold Nd²⁺, with another gap, volume and energy, or lie above a mixture that does."]}, "run_times": {"relaxation_and_ground_state": ["The learned potential PET-OMat, first guess at the structure, which DFT may not use (14 atoms): 7 s on 4 vCPUs (Intel Xeon).", "Our DFT code, r²SCAN+rVV10 single point, 2 runs (14 atoms): 11 s (30 k-points, light settings) and 31 s (24 k-points, spin-polarised) on 4 vCPUs (Intel Xeon).", "Our DFT code, r²SCAN+rVV10 single point, 28 runs (spin-polarised): from 5 s (14 atoms, 32 k-points, light settings) to 28 s (14 atoms, 128 k-points) on 16 vCPUs, summing to 5.3 min.", "Our DFT code, r²SCAN+rVV10 relaxation, 5 runs (spin-polarised): from 21 s (14 atoms, 48 k-points, 2 steps) to 58 s (14 atoms, 48 k-points, 8 steps) on 16 vCPUs (Intel Xeon), summing to 2.9 min.", "Our DFT code, r²SCAN+rVV10 single point with band energies, 2 runs (28 atoms, 60 k-points, spin-polarised): 63 s (bands at 47 k-points) and 65 s (bands at 30 k-points) on 16 vCPUs (Intel Xeon).", "Together these used 2.8 vCPU-hours."]}}